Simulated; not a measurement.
{"formula": "CeRuPO", "space_group": "P4/nmm", "property": "electric field gradients and quadrupole couplings", "method": {"name": "r²SCAN", "program": "dft", "known_error": "In our tests on 74 crystals, none a known magnet or with a U, 83 quadrupole couplings lay typically 10% from the measured ones, but small ones can be far off, and in four salts with nearly degenerate d orbitals Fe's Mössbauer splittings were mostly 1.6 to 3 times too large."}, "notes": ["The gradients are for atoms at rest. Vzz is the tensor's principal value of largest size. A coupling is the size of eQVzz/h, for the isotope's tabulated quadrupole moment Q (Stone, IAEA, INDC(NDS)-0833, 2021).", "Spin–orbit coupling is left out, which can move the gradients at and beside Ce. In our tests it moved some heavy elements' by next to nothing, and Bi's in Bi₂Se₃ by over half.", "The gradients are those of the magnetic state, whose order, uneven filling of the orbitals or slight distortion can give a site a gradient or an asymmetry that the structure's symmetry forbids. Where it makes a site's atoms differ, the largest is given. An NQR line leaves out the hyperfine field of that order, which would split it.", "The remaining notes are on the crystal's structure and ground state.", "r²SCAN leaves the 4f electron of trivalent Ce at the Fermi level, which can make an insulator a metal. A partly filled 4f shell has several states in r²SCAN, and a calculation can end in one that is up to 0.1 eV per atom above the lowest.", "r²SCAN can give a metal moments that are too large, or that the real one lacks, and can choose the wrong order."], "caution": "Some of these results are doubtful; see the notes after them.", "values": {"sites": {"Ce": {"Vzz_1e21_V_per_m2": null}, "Ru": {"Vzz_1e21_V_per_m2": 5.85, "asymmetry": 0.0, "isotope": "101Ru", "quadrupole_coupling_size_MHz": 65.1, "highest_NQR_line_MHz": 19.5}, "P": {"Vzz_1e21_V_per_m2": -2.14, "asymmetry": 0.0}, "O": {"Vzz_1e21_V_per_m2": 0.24, "asymmetry": 0.0, "Vzz_axis": "along c", "isotope": "17O", "quadrupole_coupling_size_MHz": 0.149, "highest_NQR_line_MHz": 0.045}}}, "structure": {"origin_choice": 2, "cell": {"a": 4.004, "c": 8.097}, "sites": [["Ce", "2c", 0.25, 0.25, 0.3502], ["Ru", "2a", 0.75, 0.25, 0], ["P", "2c", 0.25, 0.25, 0.8565], ["O", "2b", 0.75, 0.25, 0.5]], "relaxed_in": "r²SCAN", "starting_structure": "a calculated one from the Materials Project"}, "ground_state": {"method": "r²SCAN", "program": "dft", "energy_above_hull_meV_per_atom": 0, "magnetic_order": "ferromagnetic"}, "notes_on_the_results": {"notes": ["In 10²¹ V/m², Vzz comes out as +2.19 (asymmetry 0.00) at Ce. That isn't given as a value, since the f shell may be partly filled, and this calculation can't be relied on for which of its orbitals are filled.", "By Löwdin's projections, O's p orbital along the axis of Vzz holds 1.63 electrons, and the two across it 1.61 each on average. These counts move charge from anions to cations, so they compare only between sites with like neighbours, and to about 0.03 electron. In our tests an imbalance of under 0.2 electron followed the gradient poorly.", "At Ru and P, a coarser mesh of k-points may change the gradient by up to a quarter, or by 0.04 × 10²¹ V/m² where it is small."]}, "run_times": {"this_property": ["r²SCAN single point with electric field gradients, 2 runs (8 atoms, spin-polarised): 48 s (1,440 k-points) and 62 s (2,800 k-points) on 16 vCPUs (AMD EPYC).", "r²SCAN single point (8 atoms, 864 k-points, spin-polarised): 2.4 min on 4 vCPUs (AMD EPYC).", "Together these used 39 vCPU-minutes."]}}